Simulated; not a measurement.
{"formula": "Sr3IrZn", "space_group": "Pmmn", "property": "optical response and colour of a metal", "method": {"name": "r²SCAN", "program": "dft", "known_error": "In our tests on 21 metals, its reflectance near 633 nm missed the measured one by 4 percentage points in the median, but by 19 to 28 in copper, TiN and AuAl₂, and in an earlier test by 38 in VN."}, "notes": ["The spectrum is that of independent particles, without local fields or spin–orbit coupling. The free electrons' damping isn't calculated, but taken as 0.1 eV. The transitions between bands are smeared by 0.1 eV, and their lifetimes, which would smooth peaks and dips, are left out.", "A reflectance is a flat surface's at normal incidence, and the colour is that of its mirror reflection in daylight. They and ε are means over polarisations. The film is free-standing and has that mean ε, and the sunlight is AM1.5G. The sphere is far smaller than the wavelength, and a value for a range is a mean over photon energy. The dip is the lowest clear local minimum from 390 to 750 nm, and its place is only rough.", "The lowest plasmon is taken as the first energy at which ε₁ rises through zero with an ε₂ under 2, or under 5 if that zero is sharp. The strongest peak of energy loss can lie far higher."], "values": {"unscreened_plasma_energy_of_free_electrons_eV": 3.22, "least_unscreened_plasma_energy_over_polarisations_eV": 2.57, "polarisation_of_plasmon_and_onset": "along c", "lowest_plasmon_eV": 7.29, "interband_onset_eV": null, "reflectance_percent": {"450 nm": 42, "550 nm": 45, "633 nm": 43, "650 nm": 43}, "permittivity_at_633_nm": {"ε1": 0.02, "ε2": 11}, "dip_in_reflectance": {"wavelength_nm": 470, "reflectance_percent": 42}, "interband_ε2": {"0.5 eV": 31, "0.75 eV": 21, "1 eV": 23, "1.25 eV": 17, "1.5 eV": 12, "2 eV": 11, "3 eV": 9.3, "5 eV": 2.7}, "colour_CIELAB": {"L*": 72, "a*": -1, "b*": 2, "C*": 2}, "sunlight_absorbed_by_an_opaque_piece_percent": 49, "daylight_through_a_10_nm_film_percent": 40, "width_of_hyperbolic_range_eV": 0.0, "absorption_of_a_small_sphere_in_water_um2_per_um3": {"400 to 700 nm": 24, "700 to 1350 nm": 10}, "mean_interband_ε2_from_800_to_2500_nm": 20}, "structure": {"origin_choice": 2, "cell": {"a": 4.51, "b": 9.996, "c": 7.091}, "sites": [["Sr", "2a", 0.25, 0.25, 0.255], ["Sr", "4e", 0.25, 0.0588, 0.7117], ["Ir", "2b", 0.25, 0.75, 0.443], ["Zn", "2b", 0.25, 0.75, 0.0961]], "relaxed_in": "r²SCAN", "starting_structure": "a calculated one from the Alexandria database"}, "ground_state": {"method": "r²SCAN", "program": "dft", "energy_above_hull_meV_per_atom": 74, "magnetic_order": "none"}, "notes_on_the_results": {"notes": ["The free electrons' plasma energy is 3.22 eV (3.0 along a, 2.6 along b and 4.0 along c). The plasmon is given for light polarised along c, where the crystal conducts best. With the transitions between bands, the lowest plasmon lies at 7.29 eV, where that polarisation's ε₁ rises through zero and ε₂, with the free electrons' part, is 1.6. By axis, the lowest plasmons are: none under 8 eV (a zero at 1.64 eV is too damped) along a, 6.55 eV (a zero at 0.56 eV is too damped) along b and 7.29 eV along c.", "For light polarised along c, the ε₂ of the transitions between bands is already over 1 at 0.3 eV, the lowest energy that is looked at, so no onset is given. A clear window, in which it stays under 1 just above the plasmon, is looked for only where the plasmon lies under 5 eV.", "At 633 nm, by axis, ε is 2.8 + 7.6i along a, 1.1 + 11i along b and −3.9 + 13i along c. Depending on the polarisation, it reflects 32% along a, 43% along b and 54% along c, a contrast of 22 points.", "Between 0.5 and 5 eV, a small sphere of it in water absorbs with its most prominent peak at 4.36 eV, where its cross-section for each volume is 132 μm² per μm³ and ε is −2.9 + 2.6i for the polarisation that absorbs most. The sphere's plasmon needs ε₁ near −3.5 and a small ε₂.", "From 1.65 eV to 3.13 eV, ε₁ is negative for one polarisation and positive for another, and that is the widest of several such stretches. But to count as hyperbolic it has to be larger in size than ε₂ in both, and no such range is 0.05 eV wide. Within that stretch it comes nearest at 2.09 eV, where ε is 3.5 + 8.6i along a, 0.49 + 12i along b and −5.0 + 12i along c."]}, "run_times": {"this_property": ["r²SCAN single point with independent-particle optics (10 atoms, 200 k-points, 100-point k-mesh for the optics, 186 bands, k·p interpolation between the k-points): 2.5 min on 4 vCPUs (AMD EPYC)."]}}